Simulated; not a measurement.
{"formula": "BaPdAgGe2", "space_group": "I-4m2", "property": "orbital make-up of the electronic states", "method": {"name": "r²SCAN, with Löwdin's projections of the states", "program": "our DFT code", "known_error": "In our tests on 61 crystals, our DFT code and VASP agreed within 0.05 eV on a centre and 1 point on a share nine times in ten, but another choice of orbitals often changes a share by 10 to 60% of itself, and typically moves a centre by 0.1 eV, or by 0.3 for an early metal's d and 0.7 for a metal's p."}, "notes": ["Our DFT code projects the states on free atoms' orbitals, made orthogonal by Löwdin's method, and our own script averages over energy, so counts and shares are approximate.", "A shell's centre is the mean energy of the middle 80% of its filled states, over all its element's atoms, and its marks are the means around their 10% and 90% points. Its count includes its share of the bonds, so a formally empty shell has one too.", "Energies are from the Fermi level, and states are counted down to −12 eV, or −17 for Ba 5p, Ge 4s and Ge 4p. A shell may have gaps between its marks, so its centre is a mean and needn't be a level. Weight in a distant band can pull a mark far out, and the centre too.", "Densities of states are of both spins, and are converged to about 5%, except beside narrow peaks and in dips. Those at the Fermi level are averaged over about 0.1 eV, so beside a steep edge they take in its tail.", "The rest of the states lies in shells that aren't named, such as most elements' outer s, or in no orbital, as between the atoms. Most metals' empty p shells aren't projected on, so their neighbours' counts and shares take in part of that weight.", "The empty d shell of Ba is projected on for the shares, and not for the counts.", "The d shell of Ba is wide enough to take in part of the neighbours' states, so its weight at the Fermi level can be too high.", "These states are calculated without spin–orbit coupling, which would split Ba 5p."], "structure": {"cell": {"a": 4.613, "c": 10.342}, "sites": [["Ba", "2a", 0, 0, 0], ["Pd", "2c", 0, 0.5, 0.25], ["Ag", "2d", 0, 0.5, 0.75], ["Ge", "4e", 0, 0, 0.3742]], "relaxed_in": "r²SCAN", "starting_structure": "a calculated one from the Alexandria database"}, "values": {"filled_shells": {"Ba 5p": {"electrons_per_atom": 6.0, "centre_eV": -13.2, "lower_mark_eV": -13.4, "upper_mark_eV": -12.0}, "Pd 4d": {"electrons_per_atom": 9.4, "centre_eV": -2.85, "lower_mark_eV": -3.9, "upper_mark_eV": -1.3}, "Ag 4d": {"electrons_per_atom": 9.8, "centre_eV": -5.13, "lower_mark_eV": -5.6, "upper_mark_eV": -3.9}, "Ge 4s": {"electrons_per_atom": 1.6, "centre_eV": -8.4, "lower_mark_eV": -9.9, "upper_mark_eV": -2.7}, "Ge 4p": {"electrons_per_atom": 3.2, "centre_eV": -2.55, "lower_mark_eV": -6.2, "upper_mark_eV": -0.4}}, "states_at_the_fermi_level_per_eV_per_atom": 0.47, "mean_states_per_eV_per_atom_in_ranges_from_the_fermi_level": {"−1.5 to 0 eV": 0.64, "−0.3 to 0 eV": 0.58, "0 to 0.3 eV": 0.41, "0 to 1.5 eV": 0.33}, "shares_at_the_fermi_level_percent": {"Ge 4p": 48, "Ba 5d": 22, "Pd 4d": 15, "Ge 4s": 4, "Ag 4d": 4, "the rest": 7}, "states_at_the_fermi_level_per_eV_per_atom_of_its_element": {"Ba 5d": 0.52, "Pd 4d": 0.34, "Ag 4d": 0.088, "Ge 4s": 0.049, "Ge 4p": 0.57}}, "ground_state": {"method": "r²SCAN", "program": "our DFT code", "energy_above_hull_meV_per_atom": 67, "magnetic_order": "none"}, "notes_on_the_results": {"notes": ["Within 1.5 eV of the Fermi level the density of states, per eV and atom and averaged over about 0.1 eV, is highest (0.86) at −1.35 eV. It stays above half of that from −1.53 to +0.08 eV, which reaches beyond those 1.5 eV. Within 1.5 eV of the Fermi level it is lowest (0.21) at the upper end of that range."]}, "run_times": {"this_property": ["Our DFT code, r²SCAN single point with density of states, 2 runs (5 atoms, 9×9×9 k-mesh, 16×16×16 k-mesh for the density of states): 65 to 67 s each on 4 vCPUs (AMD EPYC).", "Of these, the runs added for the analysis of the shells (methods run: r²SCAN) used 4.3 vCPU-minutes.", "Of these, the runs added for the analysis of the Fermi level (methods run: r²SCAN) used 4.5 vCPU-minutes.", "A calculation may also rest on runs that weren't added for it."]}}